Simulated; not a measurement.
{"formula": "Hf2ZrNiPd3As4", "space_group": "Pm", "property": "band gap", "method": {"name": "HSE06, without phonons or spin–orbit coupling, but for the values that name the coupling", "program": "dft", "known_error": "In our tests HSE06 closed several narrow gaps, of up to 0.3 eV, and an optical one of 0.75 eV. A zero can also be false where the real crystal has a lower symmetry."}, "values": {"band_gap_eV": 0.0, "band_gap_with_spin_orbit_eV": 0.0}, "structure": {"cell": {"a": 6.552, "b": 3.859, "c": 7.641, "beta": 91.61}, "sites": [["Hf", "1a", 0, 0, 0], ["Hf", "1a", 0.4943, 0, 0.1244], ["Zr", "1b", 0.5684, 0.5, 0.4993], ["Ni", "1b", 0.1893, 0.5, 0.2513], ["Pd", "1a", 0.3966, 0, 0.7455], ["Pd", "1a", 0.8947, 0, 0.3782], ["Pd", "1b", 0.6724, 0.5, 0.8736], ["As", "1a", 0.2801, 0, 0.4236], ["As", "1a", 0.8133, 0, 0.6913], ["As", "1b", 0.2694, 0.5, 0.9415], ["As", "1b", 0.7924, 0.5, 0.1889]], "relaxed_in": "r²SCAN", "starting_structure": "a calculated one from the Open Quantum Materials Database"}, "ground_state": {"method": "r²SCAN", "program": "dft", "energy_above_hull_meV_per_atom": 20, "band_gap_eV": 0.0, "band_gap_with_spin_orbit_eV": 0.0, "magnetic_order": "none"}, "notes_on_the_results": {"notes": ["The valence and conduction bands overlap, by at least 0.45 eV.", "When HSE06 is made self-consistent with spin–orbit coupling, any gap is still under 0.05 eV."]}, "run_times": {"this_property": ["HSE06 single point with band energies (11 atoms, 72 k-points, bands at 13 k-points): 92 s on 16 vCPUs (Intel Xeon).", "HSE06+SOC single point with band energies (11 atoms, 72 k-points, bands at 4 k-points): 4.8 min on 32 vCPUs (Intel Xeon).", "Together these used 3.0 vCPU-hours."]}}